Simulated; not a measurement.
{"formula": "Cu6CoF12", "space_group": "P-1", "property": "magnetic ground state among collinear orders", "method": {"name": "r²SCAN+U (U = 2.3 eV on Co)", "program": "dft", "known_error": "On oxides and halides with a U in our tests, it told rightly whether a magnet has a net moment or is an antiferromagnet in 158 of 184, missed measured ordered moments by 0.3 μB on average, and gave an order to 10 of 11 that really have none. Its competing phases and elements may have used any of our builds. Put on one zero, their energies agreed within 0.13 meV per atom in nine of ten, but about one magnetic run in fifty ended in another state."}, "notes": ["The moments are spins alone, and a site's is that within a sphere whose radius is about 0.4 of its atom's shortest bond.", "A label such as Cu1 counts that element's sites, in the structure's order."], "caution": "Some of these results are doubtful; see the notes after them.", "values": {"magnetic_order": "ferrimagnetic", "kind_of_order_is_decided_in_this_method": false, "net_moment_μB_per_formula_unit": 1.0, "magnetisation_T": 0.053, "site_moments_μB": {"Cu1": 0.54, "Cu2": 0.57, "Cu3": 0.52, "Co": -2.61, "F2": 0.07, "F5": 0.09, "F6": 0.07}, "spin_polarisation_at_fermi_level_percent": -100, "whole_band_gap_of_the_insulating_spin_eV": 2.9, "list_of_orders": [{"order": "the ground state's order (spins opposed in none of the Cu3–Cu3 pairs at 3.07 Å, none of the Cu2–Cu2 pairs at 3.12 Å, none of the Cu1–Cu1 pairs at 3.27 Å, all of the Co–Cu2 pairs at 3.28 Å, all of the Co–Cu1 pairs at 3.66 Å, all of the Co–Cu2 pairs at 3.73 Å and all of the Co–Cu3 pairs at 3.84 Å)", "energy_meV_per_magnetic_atom": -6.9}, {"order": "spins opposed in all of the Cu3–Cu3 pairs at 3.07 Å, none of the Cu2–Cu2 pairs at 3.12 Å, none of the Cu1–Cu1 pairs at 3.27 Å, all of the Co–Cu2 pairs at 3.28 Å, all of the Co–Cu1 pairs at 3.66 Å, all of the Co–Cu2 pairs at 3.73 Å and none of the Co–Cu3 pairs at 3.84 Å", "energy_meV_per_magnetic_atom": -2.6}, {"order": "parallel spins", "energy_meV_per_magnetic_atom": 0}]}, "structure": {"cell": {"a": 6.057, "b": 6.104, "c": 6.295, "alpha": 99.34, "beta": 101.53, "gamma": 97.83}, "sites": [["Cu", "2i", 0.1545, 0.573, 0.3288], ["Cu", "2i", 0.2613, 0.076, 0.6017], ["Cu", "2i", 0.3861, 0.6761, 0.8905], ["Co", "1a", 0, 0, 0], ["F", "2i", 0.0519, 0.683, 0.8835], ["F", "2i", 0.1272, 0.3444, 0.5845], ["F", "2i", 0.1881, 0.9724, 0.2898], ["F", "2i", 0.3039, 0.1109, 0.9181], ["F", "2i", 0.3587, 0.7764, 0.6057], ["F", "2i", 0.3999, 0.5604, 0.1709]], "relaxed_in": "r²SCAN+U (U = 2.3 eV on Co)", "starting_structure": "a calculated one from the Alexandria database"}, "ground_state": {"method": "r²SCAN+U", "program": "dft", "energy_above_hull_meV_per_atom": 63}, "notes_on_the_results": {"notes": ["By their coarse meshes of k-points, the list's energies can be several meV off.", "The polarisation is averaged over about 0.1 eV, and is negative since it favours the minority spin.", "The magnetic order is undecided, since the lowest states are too close to rank with confidence. One of them has opposed spins and no net moment, and the values are for another. Spins are parallel out to 3.18 Å, and opposed in all of the Co–Cu2 pairs at 3.28 Å and in none of the Cu1–Cu3 pairs at 3.33 Å. The pairs that F bridges at over 140° are Co–F–Cu at 3.73 Å (146°), all opposed.", "This is the lowest state found from 51 collinear starts. The list's distances and energies, per Cu or Co atom, are from rougher runs with fewer k-points, on the structure relaxed from parallel spins. With the full k-points, and relaxed only where that promised a gain, this state lies 6.9 meV per Cu or Co atom below parallel spins. Relaxing this order promised next to no gain, so its structure is the one to which the parallel start relaxed. The list leaves out further states, from +2.1 up.", "The electrons with a U may settle in several states, and this is the lowest that a search found in this cell.", "The ground state's Fermi level lies about 0.3 eV above a gap of about 0.6 eV, with 2 electrons between them for every 19 atoms. It is a half-metal, with its gap in the majority spin.", "The crystal comes out as a metal with its U, which suits insulators: a U favours moments, and an order of charges or orbitals that would open a gap can be missed."]}}